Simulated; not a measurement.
{"title": "Ga dissolved in Ni₂Al₃", "series": ["Ga in intermetallic compounds, on a host atom's site", "Guests in Ni₂Al₃, on the Al site", "Guests in Ni₂Al₃, on the Ni site"], "method": "Plane-wave PAW DFT in our DFT code, in a neutral periodic cell of the ideal crystal, of fixed size, at 0 K, with no zero-point energy or spin–orbit coupling. The learned potential PET-MAD-S 1.6 proposed starting structures, and gives none of the values. r²SCAN relaxed them with quicker settings: a 2×2×2 k-mesh, a smearing of 0.2 eV, coarser grids, larger cores for a host's late metals, and plane waves that fade out around 390 eV. r²SCAN's energies are single points at those structures, on a 6×6×6 mesh (interpolated from a coarser one) with that cutoff at 510 eV and a search for lower electronic and magnetic states, and are extrapolated from a smearing of 0.1 eV to none. PBEsol, RPBE and optB86b-vdW gave single points on the coarse mesh, with spin only where r²SCAN has moments and with those structures stretched to each one's own lattice, and take r²SCAN's correction for the mesh.", "definitions": "A solution energy is that of putting one guest atom in the crystal, and is positive where that costs energy. The guest comes from orthorhombic (α) Ga. A removed host atom goes to a reservoir at either of two limits. Each is where the host meets that pure element (face-centred cubic Ni; face-centred cubic Al) or, if that comes first, where the other element's vacancies cost nothing. Each method has its own limits, which are named as in r²SCAN. These are outer bounds, which ignore antisites, the host's other compounds and any that the guest would form. A relaxation volume is by how much the defect would swell the crystal at a fixed shape (which the bulk modulus also assumes), from the cell's pressure. The strain energy is roughly what that swelling would take off the solution energy, and hasn't been taken off. A route's highest saddle includes the making of any vacancy, and so is its activation energy in equilibrium, along its easiest direction. Routes and sites that aren't listed aren't compared, and may be lower.", "known_errors": "These solution energies haven't been checked against measurements. In compounds, activation energies were on average 51% off the measured ones, and 9 of 10 were too high. That misses our mark for the values. In tests, a final mesh 1.6 times as dense moved 9 solution energies by 0.03 eV on average (0.9% of their size, and 0.06 eV at most). Cells of twice the size moved 15 solution energies by 0.05 eV on average (1.4% of their size, and 0.19 eV at most). VASP in our DFT code's place moved 9 solution energies by 0.01 eV on average (0.3% of their size, and 0.03 eV at most).", "doubts": ["Some of these results are doubtful; see the notes after them."], "host": {"name": "Ni₂Al₃", "structure": "Ni₂Al₃ type", "space_group": "P-3m1 (164)", "r²SCAN lattice constants, Å": [4.005, 4.005, 4.869], "r²SCAN bulk modulus, GPa": 145, "supercell": "90 sites, at least 11.96 Å from their images", "formation energy, eV per atom": {"r²SCAN": -0.64, "PBEsol": -0.62, "RPBE": -0.6, "optB86b-vdW": -0.62}, "r²SCAN mean Bader charges, e": {"Ni": -2.75, "Al": 1.83}, "r²SCAN chemical potentials, in eV from the pure elements'": {"Ni-rich": {"Ni": 0.0, "Al": -1.06}, "Al-rich": {"Ni": -1.6, "Al": 0.0}}}, "sites": {"on the Ni site": {"solution energy, eV": {"against pure Ni": {"r²SCAN": 1.52, "PBEsol": 1.55, "RPBE": 1.57, "optB86b-vdW": 1.62}, "Ni-rich": {"r²SCAN": 1.52, "PBEsol": 1.55, "RPBE": 1.57, "optB86b-vdW": 1.62}, "Al-rich": {"r²SCAN": -0.07, "PBEsol": -0.01, "RPBE": 0.08, "optB86b-vdW": 0.08}}, "agreement": "r²SCAN, PBEsol, RPBE and optB86b-vdW put its value against pure Ni from 1.52 to 1.62 eV, a spread of 7% of r²SCAN's value.", "in r²SCAN": {"guest's nearest atoms' distances, Å": {"Al": [2.53, 2.54, 2.57, 2.57, 2.57, 2.69, 2.69, 2.69], "Ni": [2.65, 2.65, 2.65]}, "guest's Bader charge, e": -1.56, "guest's Bader volume, Å³": 22.2, "guest's moment, μB": 0.0, "relaxation volume, Å³": 7.6, "those distances in the perfect crystal, Å": {"Al": [2.42, 2.42, 2.42, 2.42, 2.44, 2.52, 2.52, 2.52], "Ni": [2.72, 2.72, 2.72]}, "guest's distance from the site, Å": 0.0, "largest move of a host atom, Å": 0.17, "strain energy of the fixed cell, eV": 0.02, "atoms around the guest (x y z from it, Å)": "Al 0.00 0.00 2.53; Al 0.00 0.00 -2.54; Al 2.10 1.21 -0.84; Al 0.00 -2.42 -0.84; Al -2.10 1.21 -0.84; Ni 1.96 -1.13 -1.39; Ni 0.00 2.26 -1.39; Ni -1.96 -1.13 -1.39; Al 2.14 -1.24 1.04; Al -2.14 -1.24 1.04; Al 0.00 2.48 1.04"}}, "on the Al site": {"solution energy, eV": {"against pure Al": {"r²SCAN": 0.3, "PBEsol": 0.22, "RPBE": 0.32, "optB86b-vdW": 0.31}, "Ni-rich": {"r²SCAN": -0.77, "PBEsol": -0.81, "RPBE": -0.68, "optB86b-vdW": -0.71}, "Al-rich": {"r²SCAN": 0.3, "PBEsol": 0.22, "RPBE": 0.32, "optB86b-vdW": 0.31}}, "agreement": "r²SCAN, PBEsol, RPBE and optB86b-vdW put its value against pure Al from 0.22 to 0.32 eV, a spread of 33% of r²SCAN's value.", "in r²SCAN": {"guest's nearest atoms' distances, Å": {"Ni": [2.43, 2.44, 2.53, 2.53, 2.53], "Al": [2.71, 2.71, 2.71, 2.89, 2.89, 2.89]}, "guest's Bader charge, e": -0.04, "guest's Bader volume, Å³": 16.1, "guest's moment, μB": 0.0, "relaxation volume, Å³": -0.2, "those distances in the perfect crystal, Å": {"Ni": [2.42, 2.44, 2.52, 2.52, 2.52], "Al": [2.73, 2.73, 2.73, 2.88, 2.88, 2.88]}, "guest's distance from the site, Å": 0.02, "largest move of a host atom, Å": 0.01, "strain energy of the fixed cell, eV": 0.0, "atoms around the guest (x y z from it, Å)": "Ni 0.00 0.00 2.43; Ni 0.00 0.00 -2.44; Ni 2.01 1.16 -1.02; Ni -2.01 1.16 -1.02; Ni 0.00 -2.32 -1.03; Al -2.00 1.15 1.42; Al 0.00 -2.31 1.42; Al 2.00 1.15 1.42; Al 0.00 2.31 -1.74; Al -2.00 -1.16 -1.74; Al 2.01 -1.16 -1.74", "each Wyckoff site's energy over the lowest, with the quicker settings, eV": [["1a", 0.06], ["2d", 0.0]]}}}, "compared": {"Ni-rich": {"lowest of these sites": {"r²SCAN": "Al site", "PBEsol": "Al site", "RPBE": "Al site", "optB86b-vdW": "Al site"}, "each route's highest saddle over the guest on its lowest site, eV": {"by Ni vacancies": {"r²SCAN": 7.16, "PBEsol": 6.97, "RPBE": 6.54, "optB86b-vdW": 6.75}, "by Al vacancies": {"r²SCAN": 2.88, "PBEsol": 2.67, "RPBE": 2.42, "optB86b-vdW": 2.5}}, "lowest of these routes": {"r²SCAN": "by Al vacancies", "PBEsol": "by Al vacancies", "RPBE": "by Al vacancies", "optB86b-vdW": "by Al vacancies"}}, "Al-rich": {"lowest of these sites": {"r²SCAN": "Ni site", "PBEsol": "Ni site", "RPBE": "Ni site", "optB86b-vdW": "Ni site"}, "each route's highest saddle over the guest on its lowest site, eV": {"by Ni vacancies": {"r²SCAN": 3.28, "PBEsol": 3.06, "RPBE": 2.81, "optB86b-vdW": 2.87}, "by Al vacancies": {"r²SCAN": 4.32, "PBEsol": 3.94, "RPBE": 3.64, "optB86b-vdW": 3.77}}, "lowest of these routes": {"r²SCAN": "by Ni vacancies", "PBEsol": "by Ni vacancies", "RPBE": "by Ni vacancies", "optB86b-vdW": "by Ni vacancies"}}}, "notes_on_the_results": {"doubts": ["The route by Ni vacancies has doubts, which its own record lists.", "The route by Al vacancies has doubts, which its own record lists."]}, "run_times": ["r²SCAN relaxation of the perfect supercell, in our DFT code (90 atoms): 26 s on 16 vCPUs (AMD EPYC).", "r²SCAN single points at the full cutoff, on the fine mesh with a search for lower electronic states, and on the coarse mesh, in our DFT code, 3 runs (90 atoms): 25 to 26 s each on one H100.", "single points in PBEsol, RPBE, optB86b-vdW, in our DFT code, 3 runs (90 atoms): 9 to 12 s each on one H100.", "relaxations of a reference crystal or molecule in each functional, in our DFT code, 8 runs (1 to 8 atoms): 6 to 79 s each on 8 vCPUs (AMD EPYC, Intel Xeon).", "a search for single sites' forms with the learned potential PET-MAD-S 1.6, which only proposes structures, 2 runs (90 atoms): 64 to 112 s each on 4 vCPUs (Intel Xeon).", "r²SCAN relaxations of one site, in our DFT code, 2 runs (90 atoms): 35 to 61 s each on 8 vCPUs (AMD EPYC 9755, Intel Xeon 6975P-C)."]}